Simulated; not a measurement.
{"formula": "La2AsTe", "space_group": "R-3m", "property": "orbital make-up of the electronic states", "method": {"name": "r²SCAN+rVV10, with Löwdin's projections of the states", "program": "our DFT code", "known_error": "In our tests on 61 crystals, our DFT code and VASP agreed within 0.05 eV on a centre and 1 point on a share nine times in ten, but another choice of orbitals often changes a share by 10 to 60% of itself, and typically moves a centre by 0.1 eV, or by 0.3 for an early metal's d and 0.7 for a metal's p."}, "notes": ["Our DFT code projects the states on free atoms' orbitals, made orthogonal by Löwdin's method, and our own script averages over energy, so counts and shares are approximate.", "A shell's centre is the mean energy of the middle 80% of its filled states, over all its element's atoms, and its marks are the means around their 10% and 90% points. Its count includes its share of the bonds, so a formally empty shell has one too.", "Energies are from the Fermi level, and states are counted down to −12 eV, or −17 for La 5d, As 4s, As 4p, Te 5s and Te 5p. A shell may have gaps between its marks, so its centre is a mean and needn't be a level. Weight in a distant band can pull a mark far out, and the centre too.", "Densities of states are of both spins, and are converged to about 5%, except beside narrow peaks and in dips. Those at the Fermi level are averaged over about 0.1 eV, so beside a steep edge they take in its tail.", "The rest of the states lies in shells that aren't named, such as most elements' outer s, or in no orbital, as between the atoms. Most metals' empty p shells aren't projected on, so their neighbours' counts and shares take in part of that weight.", "The d shell of La is wide enough to take in part of the neighbours' states, so its weight in the filled states and at the Fermi level can be too high.", "The f shell of La is empty in the free atom, so its count is mixed in from other states, and its weight in the filled states and at the Fermi level depends much on the projection.", "These states are calculated without spin–orbit coupling, which would split Te 5p."], "structure": {"cell": {"a": 4.428, "c": 22.267}, "sites": [["La", "6c", 0, 0, 0.2588], ["As", "3a", 0, 0, 0], ["Te", "3b", 0, 0, 0.5]], "relaxed_in": "r²SCAN+rVV10", "starting_structure": "a calculated one from the Alexandria database"}, "values": {"filled_shells": {"La 5d": {"electrons_per_atom": 2.0, "centre_eV": null, "lower_mark_eV": null, "upper_mark_eV": -0.4}, "La 4f": {"electrons_per_atom": 0.2, "centre_eV": -2.25, "lower_mark_eV": -5.0, "upper_mark_eV": -0.2}, "As 4s": {"electrons_per_atom": 1.5, "centre_eV": -10.59, "lower_mark_eV": -10.7, "upper_mark_eV": -10.5}, "As 4p": {"electrons_per_atom": 3.8, "centre_eV": -2.62, "lower_mark_eV": -3.5, "upper_mark_eV": -2.2}, "Te 5s": {"electrons_per_atom": 1.6, "centre_eV": -11.94, "lower_mark_eV": -12.1, "upper_mark_eV": -11.7}, "Te 5p": {"electrons_per_atom": 4.4, "centre_eV": -3.66, "lower_mark_eV": -4.5, "upper_mark_eV": -2.5}}, "states_at_the_fermi_level_per_eV_per_atom": 0.44, "mean_states_per_eV_per_atom_in_ranges_from_the_fermi_level": {"−1.5 to 0 eV": 0.17, "−0.3 to 0 eV": 0.4, "0 to 0.3 eV": 0.44, "0 to 1.5 eV": 0.92}, "shares_at_the_fermi_level_percent": {"La 5d": 77, "La 4f": 12, "Te 5p": 4, "As 4p": 4, "the rest": 4}, "states_at_the_fermi_level_per_eV_per_atom_of_its_element": {"La 5d": 0.67, "La 4f": 0.1, "As 4s": 0.002, "As 4p": 0.062, "Te 5s": 0.002, "Te 5p": 0.072}}, "ground_state": {"method": "r²SCAN+rVV10", "program": "our DFT code", "energy_above_hull_meV_per_atom": 0, "magnetic_order": "none"}, "notes_on_the_results": {"notes": ["Part of La 5d lies far down, among the s bands, which pull its lower mark down to −8.4 eV, and can pull its centre too, which comes out at −2.98 eV, so neither is given as a value.", "Within 1.5 eV of the Fermi level the density of states, per eV and atom and averaged over about 0.1 eV, is highest (3.37) at the upper end of that range. Unaveraged, it is under 0.002, as in a gap or a very light band, from about −1.71 to −1.16 eV."]}, "run_times": {"this_property": ["Our DFT code, r²SCAN+rVV10 single point with density of states (4 atoms, 9×9×9 k-mesh, 17×17×17 k-mesh for the density of states): 15 s on 16 vCPUs (AMD EPYC)."]}}